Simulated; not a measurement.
{"material": "amorphous SiO₂/largely crystalline HfO₂ with an oxide layer of 50% Mg and 50% W", "family": "dipole layers between amorphous silica and largely crystalline hafnia", "design": {"dopant": "Mg", "codopant": "W", "share": 50}, "added_cations_1e14_per_cm2": {"Mg": 3.63, "W": 3.63}, "method": "Learned potentials made this structure. NEP89 quenched the two films, and PET-MAD relaxed them, and then, with every mass set to 25 u, melted the middle of the stack at 5000 K, held it at 3200 K for 4.5 ps, cooled it to 1400 K in 9 ps and then to 100 K, and relaxed it. r²SCAN at 500 eV (PAW, Γ point, dipole correction) then relaxed it for up to 12 steps, towards 0.12 eV/Å. Atoms tagged 0 stayed where the potentials put them, and those tagged 2 moved as one body. The undoped stacks' and crystalline oxides' values were calculated beforehand in the DFT code, with the same PAW files. A threshold shift is the vacuum step of a blank, which is the same stack with a layer of HfO₂, less this stack's.", "check_against_measurements": "This method missed its check: for six elements, differences between mean shifts were 0.32 V off, where 0.25 was allowed and predicting no change gives 0.44. That supports a large change's direction, and not its size. The other quantities are unchecked. No measured shift was compared for W.", "limits": "There is no silicon channel, gate metal or fixed charge, and the layer was put at the interface by hand. The potentials have no explicit long-range electrostatics. PET-MAD's energies favour large dipoles more than r²SCAN's do, so it probably exaggerates differences between layers. The slab's free faces can set its gap. The melt's height is fixed by an assumed volume for each oxide, which the added thickness mostly repeats.", "note": "This is one small glass. Its step scatters from glass to glass by 0.6 to 1.2 V, depending on the layer, so only the mean of many is a prediction. A state's shares are as the DFT code divides it among the atoms, and another division would give other shares.", "zero_of_the_shifts": "The blank only adds HfO₂ to HfO₂, which should shift nothing, yet its vacuum step lies 0.26 ± 0.05 V from that of the stack with no layer, for an unknown cause. So the zero of these shifts is unsure by about that much, and those from the blank were mostly more negative than the measured ones. This layer's mean shift is negative from the blank and positive from the stack with no layer, so the calculation doesn't show which way it moves a threshold.", "threshold_shift_of_all_cells_V": {"mean": -0.218, "standard_error": 0.084, "cells": 128, "mean_from_the_stack_with_no_layer": 0.047}, "r2SCAN": {"vacuum_step_hafnia_less_silica_eV": -2.539, "slab_gap_eV": 2.909, "highest_filled_state_shares": {"O": 0.95, "Si": 0.04, "Hf": 0.0, "W": 0.0, "Mg": 0.01}, "lowest_empty_state_shares": {"O": 0.38, "Si": 0.0, "Hf": 0.04, "W": 0.56, "Mg": 0.02}, "threshold_shift_V": 0.595, "largest_force_left_eV_per_angstrom": 0.118, "dopants": {"Mg": {"effective_coordination_number": 4.52, "oxygen_bond_angstrom": 2.033, "share_of_its_oxygens_on_Si": 0.11, "share_of_its_oxygens_on_Hf": 0.61}, "W": {"effective_coordination_number": 4.08, "oxygen_bond_angstrom": 1.805, "share_of_its_oxygens_on_Si": 0.0, "share_of_its_oxygens_on_Hf": 0.71}}, "Si_O_Si_bridges": 46, "oxygens_on_one_Si": 4, "O_O_bonds": 0}, "structure_from_the_learned_potentials": {"cell_angstrom": [10.5, 10.5, 30.0], "elements": "O O O O O Si Si O Si Si Si Si O O O O O O Si O O O Si O Si Si O Si Si O O O O O O Si O O O O Si O O O O Si Si Si O O O Si Si Si O O O O O O O Si O O O Si O O Si Si O O Hf Hf O Hf Hf O Hf O O O O O Hf O O O O Hf O O Hf Hf Hf Hf Hf O Hf O O Hf Hf O O O O O O O O Hf O O Hf O Hf O O O O O Hf O O Hf O O O O O Hf O O O O Hf O Hf O O O Hf O W O O W O Mg O O O O O Mg Mg O W W O O O O O O Mg O", "tags": "111000101010110100111100010011000101110011101011010100111101110001110000212121122211121111122121111122212111222222222221211111122122211121121222111111111111111111111111", "positions_angstrom": [[7.528, 0.847, 10.079], [1.367, 7.674, 10.159], [10.3, 8.206, 12.77], [3.056, 2.138, 5.545], [9.836, 2.84, 7.838], [6.588, 8.017, 8.794], [9.208, 8.188, 11.607], [6.633, 6.939, 7.59], [2.793, 8.217, 9.603], [5.746, 5.693, 7.102], [6.569, 4.205, 12.614], [9.728, 3.36, 6.283], [9.277, 9.556, 10.727], [7.559, 4.226, 19.117], [7.892, 8.933, 8.64], [3.056, 1.295, 11.282], [4.562, 0.267, 6.712], [6.863, 2.815, 7.778], [6.475, 7.166, 11.827], [0.825, 2.516, 12.126], [7.355, 2.982, 11.852], [6.299, 7.419, 10.245], [1.737, 2.535, 6.379], [1.404, 1.349, 7.455], [3.181, 6.99, 6.958], [0.446, 6.311, 10.243], [0.522, 5.616, 8.787], [4.098, 9.515, 7.579], [1.065, 9.127, 13.24], [4.052, 9.967, 13.059], [2.936, 9.624, 8.73], [5.341, 8.984, 8.468], [10.031, 4.957, 6.409], [1.144, 10.334, 12.107], [1.696, 6.51, 6.557], [1.418, 1.233, 11.35], [3.734, 8.445, 10.875], [2.375, 8.086, 13.102], [3.284, 7.019, 8.592], [5.412, 4.876, 8.464], [4.123, 0.969, 12.479], [0.694, 1.4, 9.905], [6.892, 5.622, 11.941], [1.871, 3.975, 7.147], [4.954, 4.061, 12.55], [6.883, 3.196, 6.183], [0.88, 4.078, 12.547], [3.788, 3.681, 13.633], [3.531, 8.483, 6.456], [2.344, 4.274, 13.219], [0.426, 2.668, 5.423], [3.816, 8.474, 12.486], [5.512, 3.273, 8.578], [0.095, 1.511, 8.41], [9.479, 6.898, 10.632], [7.734, 8.066, 12.294], [0.836, 5.166, 11.325], [10.115, 4.247, 13.549], [6.562, 4.777, 6.054], [5.648, 1.006, 11.942], [5.523, 5.188, 17.121], [8.522, 10.197, 9.452], [9.449, 0.382, 8.313], [4.343, 6.039, 6.378], [8.344, 2.953, 5.575], [6.601, 1.836, 10.96], [5.584, 2.7, 10.044], [5.137, 7.497, 12.752], [0.892, 5.282, 7.249], [4.426, 1.811, 6.336], [4.299, 2.592, 7.759], [5.72, 2.302, 5.488], [7.466, 1.738, 24.147], [0.499, 2.709, 20.525], [2.213, 0.595, 24.566], [0.364, 7.91, 20.433], [3.965, 1.745, 24.147], [5.672, 9.384, 20.867], [9.197, 0.032, 19.197], [2.21, 5.848, 24.574], [0.463, 2.998, 22.568], [9.213, 8.288, 24.516], [5.702, 6.857, 20.265], [0.424, 9.387, 18.952], [4.043, 2.704, 20.469], [5.718, 0.594, 24.57], [2.39, 9.838, 17.156], [2.224, 6.877, 20.709], [4.191, 4.386, 15.01], [7.567, 2.783, 20.47], [0.786, 1.493, 18.506], [0.46, 5.524, 22.76], [3.961, 6.998, 24.144], [2.341, 0.123, 19.132], [9.214, 9.656, 23.038], [5.844, 5.216, 19.029], [7.45, 7.992, 20.452], [5.706, 4.086, 20.909], [8.823, 3.627, 14.902], [9.07, 6.878, 20.675], [9.211, 5.846, 24.577], [0.462, 1.741, 24.147], [5.714, 9.659, 23.041], [4.039, 1.254, 18.937], [5.713, 5.85, 24.574], [2.337, 9.416, 20.796], [3.995, 4.098, 18.973], [2.15, 4.156, 20.874], [7.466, 0.273, 22.749], [5.712, 3.037, 24.521], [9.214, 3.033, 24.53], [2.212, 9.662, 23.038], [2.21, 8.29, 24.51], [0.462, 8.25, 22.557], [7.464, 6.995, 24.146], [0.462, 0.276, 22.752], [9.213, 4.405, 23.055], [7.472, 2.996, 22.568], [5.709, 8.291, 24.516], [3.502, 6.811, 18.54], [3.964, 8.25, 22.558], [2.034, 4.624, 17.21], [2.043, 5.4, 19.224], [0.375, 6.462, 19.006], [2.22, 1.606, 20.637], [5.801, 0.188, 19.139], [1.648, 7.452, 16.65], [7.468, 8.245, 22.56], [3.962, 5.523, 22.761], [9.211, 0.272, 17.085], [3.966, 0.276, 22.754], [5.713, 4.411, 23.052], [2.215, 3.036, 24.522], [9.352, 1.524, 20.543], [9.304, 4.028, 20.982], [7.55, 1.389, 18.832], [0.461, 6.997, 24.144], [0.049, 2.809, 15.938], [3.944, 7.981, 20.45], [9.212, 0.59, 24.568], [9.201, 9.364, 20.908], [7.465, 5.522, 22.76], [2.21, 4.409, 23.05], [3.965, 2.998, 22.565], [1.2, 2.952, 17.256], [2.719, 2.243, 16.752], [7.632, 6.682, 18.381], [8.208, 6.811, 16.632], [6.162, 0.512, 16.923], [9.246, 5.315, 19.436], [0.868, 9.688, 14.685], [7.102, 4.278, 14.146], [7.499, 9.359, 18.973], [0.411, 3.905, 18.868], [9.325, 8.134, 16.539], [0.454, 9.288, 16.458], [5.304, 5.995, 15.349], [4.12, 9.196, 18.786], [7.758, 1.272, 16.56], [3.161, 8.119, 17.162], [5.818, 1.59, 20.629], [7.904, 3.024, 16.811], [4.293, 7.725, 15.89], [9.052, 5.308, 16.134], [6.953, 7.106, 15.455], [3.822, 2.043, 13.668], [3.97, 3.926, 16.876], [8.103, 1.546, 14.815]]}, "structure_after_r2SCAN": {"cell_angstrom": [10.5, 10.5, 30.0], "elements": "O O O O O Si Si O Si Si Si Si O O O O O O Si O O O Si O Si Si O Si Si O O O O O O Si O O O O Si O O O O Si Si Si O O O Si Si Si O O O O O O O Si O O O Si O O Si Si O O Hf Hf O Hf Hf O Hf O O O O O Hf O O O O Hf O O Hf Hf Hf Hf Hf O Hf O O Hf Hf O O O O O O O O Hf O O Hf O Hf O O O O O Hf O O Hf O O O O O Hf O O O O Hf O Hf O O O Hf O W O O W O Mg O O O O O Mg Mg O W W O O O O O O Mg O", "tags": "111000101010110100111100010011000101110011101011010100111101110001110000212121122211121111122121111122212111222222222221211111122122211121121222111111111111111111111111", "positions_angstrom": [[7.554, 0.826, 10.08], [1.404, 7.699, 10.167], [10.367, 8.308, 12.793], [3.056, 2.138, 5.545], [9.836, 2.84, 7.838], [6.588, 8.017, 8.794], [9.296, 8.237, 11.608], [6.633, 6.939, 7.59], [2.826, 8.226, 9.602], [5.746, 5.693, 7.102], [6.807, 4.214, 12.608], [9.728, 3.36, 6.283], [9.375, 9.564, 10.679], [8.055, 4.138, 19.133], [7.892, 8.933, 8.64], [3.182, 1.303, 11.249], [4.562, 0.267, 6.712], [6.863, 2.815, 7.778], [6.571, 7.204, 11.822], [1.042, 2.594, 12.089], [7.529, 3.037, 11.729], [6.344, 7.364, 10.235], [1.737, 2.535, 6.379], [1.404, 1.349, 7.455], [3.181, 6.99, 6.958], [0.51, 6.326, 10.24], [0.522, 5.616, 8.787], [4.098, 9.515, 7.579], [1.167, 9.2, 13.231], [4.164, 10.0, 13.029], [2.936, 9.624, 8.73], [5.341, 8.984, 8.468], [10.031, 4.957, 6.409], [1.238, 10.399, 12.099], [1.696, 6.51, 6.557], [1.538, 1.274, 11.307], [3.797, 8.467, 10.852], [2.458, 8.142, 13.081], [3.284, 7.019, 8.592], [5.412, 4.876, 8.464], [4.233, 1.012, 12.47], [0.731, 1.427, 9.903], [7.076, 5.698, 12.066], [1.871, 3.975, 7.147], [5.196, 4.054, 12.563], [6.883, 3.196, 6.183], [1.126, 4.143, 12.53], [4.009, 3.724, 13.628], [3.531, 8.483, 6.456], [2.587, 4.363, 13.202], [0.426, 2.668, 5.423], [3.902, 8.508, 12.458], [5.512, 3.273, 8.578], [0.095, 1.511, 8.41], [9.557, 6.896, 10.7], [7.795, 8.17, 12.242], [1.009, 5.218, 11.318], [10.392, 4.28, 13.58], [6.562, 4.777, 6.054], [5.778, 1.096, 12.005], [5.966, 5.129, 17.113], [8.542, 10.185, 9.446], [9.449, 0.382, 8.313], [4.343, 6.039, 6.378], [8.344, 2.953, 5.575], [6.682, 1.875, 10.937], [5.616, 2.7, 10.046], [5.221, 7.529, 12.724], [0.892, 5.282, 7.249], [4.426, 1.811, 6.336], [4.299, 2.592, 7.759], [5.72, 2.302, 5.488], [7.97, 1.608, 24.167], [0.994, 2.611, 20.544], [2.718, 0.465, 24.587], [0.857, 7.824, 20.452], [4.47, 1.615, 24.167], [6.157, 9.279, 20.883], [9.664, -0.061, 19.223], [2.714, 5.718, 24.595], [0.967, 2.868, 22.588], [9.718, 8.158, 24.536], [6.157, 6.755, 20.271], [0.914, 9.323, 18.994], [4.531, 2.623, 20.477], [6.222, 0.464, 24.59], [2.819, 9.801, 17.169], [2.729, 6.773, 20.749], [4.485, 4.405, 15.006], [8.055, 2.683, 20.478], [1.288, 1.452, 18.525], [0.965, 5.394, 22.78], [4.465, 6.868, 24.165], [2.828, 0.059, 19.156], [9.718, 9.526, 23.058], [6.342, 5.131, 19.023], [7.928, 7.881, 20.457], [6.206, 3.985, 20.914], [9.147, 3.589, 14.907], [9.55, 6.779, 20.68], [9.715, 5.716, 24.598], [0.967, 1.611, 24.168], [6.219, 9.529, 23.062], [4.524, 1.203, 18.938], [6.217, 5.72, 24.594], [2.826, 9.319, 20.818], [4.476, 4.038, 18.99], [2.656, 4.046, 20.9], [7.97, 0.143, 22.77], [6.217, 2.907, 24.542], [9.718, 2.903, 24.55], [2.717, 9.532, 23.058], [2.714, 8.159, 24.53], [0.966, 8.12, 22.578], [7.968, 6.865, 24.167], [0.966, 0.146, 22.772], [9.717, 4.275, 23.075], [7.977, 2.866, 22.589], [6.214, 8.161, 24.536], [3.916, 6.791, 18.528], [4.468, 8.12, 22.578], [2.485, 4.575, 17.248], [2.54, 5.321, 19.259], [0.875, 6.392, 19.04], [2.716, 1.502, 20.671], [6.274, 0.101, 19.151], [2.067, 7.422, 16.589], [7.972, 8.115, 22.58], [4.466, 5.393, 22.782], [9.702, 0.212, 17.119], [4.471, 0.146, 22.774], [6.217, 4.281, 23.072], [2.719, 2.906, 24.542], [9.851, 1.425, 20.564], [9.804, 3.928, 21.002], [8.032, 1.298, 18.858], [0.966, 6.867, 24.164], [0.429, 2.834, 15.98], [4.426, 7.905, 20.454], [9.716, 0.46, 24.588], [9.684, 9.255, 20.928], [7.969, 5.392, 22.781], [2.714, 4.279, 23.071], [4.469, 2.868, 22.585], [1.639, 2.906, 17.255], [3.136, 2.208, 16.681], [8.028, 6.615, 18.42], [8.583, 6.765, 16.656], [6.654, 0.385, 16.941], [9.761, 5.213, 19.461], [1.042, 9.756, 14.688], [7.413, 4.169, 14.124], [7.978, 9.268, 19.0], [0.903, 3.839, 18.909], [9.75, 8.048, 16.615], [0.849, 9.256, 16.465], [5.67, 5.973, 15.35], [4.576, 9.149, 18.795], [8.229, 1.177, 16.564], [3.567, 8.079, 17.143], [6.302, 1.492, 20.647], [8.274, 2.932, 16.823], [4.704, 7.719, 15.868], [9.386, 5.247, 16.158], [7.333, 7.092, 15.48], [3.926, 2.089, 13.66], [4.398, 3.883, 16.866], [8.564, 1.461, 14.824]]}, "run_times": ["melt and quench of 2 cells with the learned potential PET-MAD, 64 runs (168 atoms): 2,163 to 6,279 s each on 4 vCPUs (AMD EPYC, Intel Xeon).", "r²SCAN relaxation, 128 runs (168 atoms): 108 to 1,215 s each on 16 vCPUs (AMD EPYC, Intel Xeon).", "HSE06 single point, 4 runs (168 atoms): 489 to 774 s each on 16 vCPUs (AMD EPYC)."]}